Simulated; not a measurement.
{"formula": "Cs3Ba2NpSe6", "space_group": "C2/m", "property": "effective masses", "method": {"name": "r²SCAN+rVV10 without spin–orbit coupling or phonons, as the bare bands' conductivity masses, averaged over each edge's carriers at 300 K", "program": "The DFT code and BoltzTraP2 26.3.1"}, "notes": ["A carrier's mass is the harmonic mean over directions.", "The distance to the next band is the least at one k-point, among the states within 0.1 eV of the edge.", "The moments are held in their order, which a real crystal may have lost at 300 K. Another order, even of nearly the same energy, can halve or double a heavy mass.", "Values are capped at 50 mₑ. A heavier mass is only rough, and the interpolation's noise can make it far too light.", "In reality an actinide's 5f bands are much changed by spin–orbit coupling and by correlation, which are left out, so the figures for any edge that is made of them are only a rough guide.", "The remaining notes are on the crystal's structure and ground state.", "A partly filled 5f shell has several states in r²SCAN, and a calculation can end in one that is up to 0.1 eV per atom above the lowest, with another gap and another ranking of the magnetic orders.", "The ground state's moments on neptunium are the spins alone, without the orbital moments that spin–orbit coupling brings. The real moments on neptunium, and their order, may be quite different, or they may vanish.", "r²SCAN puts the filled 5f levels of neptunium too high and the empty ones too low, so the real gap may be much wider than r²SCAN's.", "With spin–orbit coupling a gap in r²SCAN+rVV10 is usually too narrow, so it needn't be nearer the real one than the gap without.", "r²SCAN+rVV10 can choose the wrong magnetic order, or give one to a crystal that really has none."], "caution": "Some of these results are doubtful; see the notes after them.", "structure": {"cell": {"a": 7.93, "b": 13.665, "c": 8.657, "beta": 107.65}, "sites": [["Cs", "2a", 0, 0, 0], ["Cs", "4g", 0, 0.3229, 0], ["Ba", "4h", 0, 0.1655, 0.5], ["Np", "2d", 0, 0.5, 0.5], ["Se", "4i", 0.2805, 0, 0.6998], ["Se", "8j", 0.2091, 0.3555, 0.6945]], "relaxed_in": "r²SCAN+rVV10", "starting_structure": "a calculated one from the Alexandria database"}, "values": {"electron_mass_mₑ": 4.3, "electron_masses_by_direction_mₑ": {"along a": 1.6, "along b": 26, "normal to the ab plane": "over 50"}, "electron_density_of_states_mass_mₑ": 5.2, "effective_density_of_conduction_states_at_300_K_per_cm3": 3e+20, "distance_to_the_next_conduction_band_of_its_spin_eV": 0.0, "hole_mass_mₑ": 6.8, "hole_masses_by_direction_mₑ": {"along a": 2.4, "along b": "over 50", "normal to the ab plane": "over 50"}, "hole_density_of_states_mass_mₑ": 7.4, "effective_density_of_valence_states_at_300_K_per_cm3": 5.1e+20, "distance_to_the_next_valence_band_of_its_spin_eV": 0.14}, "ground_state": {"method": "r²SCAN+rVV10", "program": "dft", "energy_above_hull_meV_per_atom": 22, "magnetic_order": "antiferromagnetic"}, "notes_on_the_results": {"notes": ["Electrons: 1.56 mₑ along a, 26.0 along b and 61 normal to the ab plane, with a harmonic mean of 4.31. Their density-of-states mass, with all bands and valleys, is 5.21 mₑ. At the edge's own wavevector, the next band of its spin lies 0.18 eV higher. Among the states within 0.1 eV of the edge, that vertical distance falls to zero.", "Holes: 2.35 mₑ along a, 100 along b and 120 normal to the ab plane, with a harmonic mean of 6.75. Their density-of-states mass, with all bands and valleys, is 7.40 mₑ. At the edge's own wavevector, the next band of its spin lies 0.26 eV lower. Among the states within 0.1 eV of the edge, that vertical distance falls to about 0.14 eV.", "The gap of these bands, 0.65 eV, is well under HSE06's, 1.33, so their edges may be other states than the real ones, or have other shapes.", "The magnetic cell is twice as large as the crystal's primitive cell. That folds the bands, so the next band can be the same one, brought from another wavevector.", "The remaining notes are on the crystal's structure and ground state.", "The ground state's band edges weren't searched for again with spin–orbit coupling, so its gap with that may be too wide."], "on_the_method": {"known_error": "We have no test on magnets or on bands as narrow as its electrons' and holes', whose masses depend strongly on the functional, and whose real carriers often hop as small polarons."}}, "run_times": {"this_property": ["r²SCAN+rVV10 single point with band energies, 5 runs (24 atoms, 48 k-points, spin-polarised): from 88 s (bands at 24 k-points) to 6.2 min (bands at 320 k-points) on 16 vCPUs, summing to 19 min.", "BoltzTraP2, band interpolation and Boltzmann transport (24 atoms, 16 bands, 172 irreducible k-points): 4 s on 4 vCPUs (AMD EPYC).", "Together these used 5.1 vCPU-hours."]}}